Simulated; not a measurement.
{"formula": "Eu2GeSe4", "space_group": "P2_1", "property": "orbital make-up of the electronic states", "method": {"name": "r²SCAN+rVV10, with Löwdin's projections of the states", "program": "our DFT code", "known_error": "In our tests on 61 crystals, our DFT code and VASP agreed within 0.05 eV on a centre and 1 point on a share nine times in ten, but another choice of orbitals often changes a share by 10 to 60% of itself, and typically moves a centre by 0.1 eV, or by 0.3 for an early metal's d and 0.7 for a metal's p."}, "notes": ["Our DFT code projects the states on free atoms' orbitals, made orthogonal by Löwdin's method, and our own script averages over energy, so counts and shares are approximate.", "A shell's centre is the mean energy of the middle 80% of its filled states, over all its element's atoms, and its marks are the means around their 10% and 90% points. Its count includes its share of the bonds, so a formally empty shell has one too.", "Energies are from the valence-band top, and states are counted down to −12 eV, or −17 for Eu 5d, Ge 4s, Ge 4p and Se 4p. A shell may have gaps between its marks, so its centre is a mean and needn't be a level. Weight in a distant band can pull a mark far out, and the centre too.", "The shares of the highest filled and the lowest empty state are means over any states that are degenerate with them. Those within 0.3 eV can differ, since a flatter band nearby can outweigh that state.", "The rest of the states lies in shells that aren't named, such as most elements' outer s, or in no orbital, as between the atoms. Most metals' empty p shells aren't projected on, so their neighbours' counts and shares take in part of that weight.", "The d shell of Eu is wide enough to take in part of the neighbours' states, so its weight in the filled states can be too high.", "These states are calculated without spin–orbit coupling, which would split Eu 4f and Se 4p.", "The remaining notes are on the crystal's structure and ground state.", "A real form can lie above another if it is made at high pressure or temperature. DFT can also misrank two forms, as r²SCAN puts rutile above anatase, and hcp Co above bcc.", "r²SCAN can make the volume of a compound of divalent Eu 5% too small.", "r²SCAN puts europium's filled 4f states too high, so the real gap may be much wider than r²SCAN's.", "r²SCAN+rVV10 can choose the wrong magnetic order, or give one to a crystal that really has none."], "values": {"filled_shells": {"Eu 5d": {"electrons_per_atom": 1.3, "centre_eV": null, "lower_mark_eV": null, "upper_mark_eV": -2.4}, "Eu 4f": {"electrons_per_atom": 6.9, "centre_eV": -0.2, "lower_mark_eV": -0.3, "upper_mark_eV": -0.1}, "Ge 4s": {"electrons_per_atom": 1.3, "centre_eV": -10.86, "lower_mark_eV": -15.3, "upper_mark_eV": -7.3}, "Ge 4p": {"electrons_per_atom": 2.2, "centre_eV": null, "lower_mark_eV": null, "upper_mark_eV": -4.2}, "Se 4p": {"electrons_per_atom": 4.5, "centre_eV": -3.66, "lower_mark_eV": -6.0, "upper_mark_eV": -2.3}}, "shares_within_0.3_eV_of_the_valence_band_top_percent": {"Eu 4f": 98, "Se 4p": 1, "Eu 5d": 1}, "shares_within_0.3_eV_of_the_conduction_band_bottom_percent": {"Se 4p": 37, "Ge 4s": 25, "Eu 4f": 14, "Eu 5d": 12, "Ge 4p": 2, "the rest": 11}, "shares_of_the_highest_filled_state_percent": {"Eu 4f": 95, "Se 4p": 4, "Eu 5d": 1}, "shares_of_the_lowest_empty_state_percent": {"Eu 4f": 31, "Se 4p": 27, "Ge 4s": 22, "Eu 5d": 8, "the rest": 11}, "other_spins_edge_below_the_valence_band_top_eV": 1.81, "other_spins_edge_above_the_conduction_band_bottom_eV": 0.14, "top_and_bottom_have_opposite_spins": false}, "structure": {"cell": {"a": 6.881, "b": 7.07, "c": 8.227, "beta": 107.81}, "sites": [["Eu", "2a", 0.2247, 0, 0.0562], ["Eu", "2a", 0.2501, 0.9863, 0.5626], ["Ge", "2a", 0.2338, 0.5304, 0.8065], ["Se", "2a", 0.0206, 0.2693, 0.2623], ["Se", "2a", 0.0231, 0.259, 0.7508], ["Se", "2a", 0.4217, 0.5848, 0.0953], ["Se", "2a", 0.4254, 0.5686, 0.6135]], "relaxed_in": "r²SCAN+rVV10", "starting_structure": "a measured one from the Crystallography Open Database"}, "ground_state": {"method": "r²SCAN+rVV10", "program": "our DFT code", "energy_above_hull_meV_per_atom": 23, "magnetic_order": "ferromagnetic"}, "notes_on_the_results": {"notes": ["Part of Eu 5d lies far down, among the s bands, which pull its lower mark down to −14.1 eV, and can pull its centre too, which comes out at −5.43 eV, so neither is given as a value.", "Part of Ge 4p lies far down, among the s bands, which pull its lower mark down to −14.0 eV, and can pull its centre too, which comes out at −6.98 eV, so neither is given as a value.", "The remaining notes are on the crystal's structure and ground state.", "Another structure of this formula, one built by analogy with a form of Sr₂GeSe₄, in space group Ama2, lies 10 meV per atom below the crystal."]}, "run_times": {"this_property": ["Our DFT code, r²SCAN+rVV10 single point with density of states (14 atoms, 80 k-points, 504-point k-mesh for the density of states, spin-polarised): 5.1 min on 16 vCPUs (AMD EPYC)."]}}